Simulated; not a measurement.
{"material": "amorphous SiO₂/largely crystalline HfO₂ with an oxide layer of 50% Ga and 50% Zr", "family": "dipole layers between amorphous silica and largely crystalline hafnia", "design": {"dopant": "Zr", "codopant": "Ga", "share": 50}, "added_cations_1e14_per_cm2": {"Ga": 3.63, "Zr": 3.63}, "method": "Learned potentials made this structure. NEP89 quenched the two films, and PET-MAD relaxed them, and then, with every mass set to 25 u, melted the middle of the stack at 5000 K, held it at 3200 K for 4.5 ps, cooled it to 1400 K in 9 ps and then to 100 K, and relaxed it. r²SCAN at 500 eV (PAW, Γ point, dipole correction) then relaxed it for up to 12 steps, towards 0.12 eV/Å. Atoms tagged 0 stayed where the potentials put them, and those tagged 2 moved as one body. The undoped stacks' and crystalline oxides' values were calculated beforehand in the DFT code, with the same PAW files. A threshold shift is the vacuum step of a blank, which is the same stack with a layer of HfO₂, less this stack's.", "check_against_measurements": "This method missed its check: for six elements, differences between mean shifts were 0.32 V off, where 0.25 was allowed and predicting no change gives 0.44. That supports a large change's direction, and not its size. The other quantities are unchecked. No measured shift was compared for Ga. No measured shift was compared for Zr.", "limits": "There is no silicon channel, gate metal or fixed charge, and the layer was put at the interface by hand. The potentials have no explicit long-range electrostatics. PET-MAD's energies favour large dipoles more than r²SCAN's do, so it probably exaggerates differences between layers. The slab's free faces can set its gap. The melt's height is fixed by an assumed volume for each oxide, which the added thickness mostly repeats.", "note": "This is one small glass. Its step scatters from glass to glass by 0.6 to 1.2 V, depending on the layer, so only the mean of many is a prediction. A state's shares are as the DFT code divides it among the atoms, and another division would give other shares.", "zero_of_the_shifts": "The blank only adds HfO₂ to HfO₂, which should shift nothing, yet its vacuum step lies 0.26 ± 0.05 V from that of the stack with no layer, for an unknown cause. So the zero of these shifts is unsure by about that much, and those from the blank were mostly more negative than the measured ones.", "threshold_shift_of_all_cells_V": {"mean": 0.006, "standard_error": 0.062, "cells": 125, "mean_from_the_stack_with_no_layer": 0.278}, "r2SCAN": {"vacuum_step_hafnia_less_silica_eV": -0.912, "slab_gap_eV": 3.499, "highest_filled_state_shares": {"Si": 0.0, "O": 0.96, "Hf": 0.04, "Ga": 0.0, "Zr": 0.0}, "lowest_empty_state_shares": {"Si": 0.01, "O": 0.53, "Hf": 0.06, "Ga": 0.3, "Zr": 0.1}, "threshold_shift_V": -0.461, "largest_force_left_eV_per_angstrom": 0.091, "dopants": {"Ga": {"effective_coordination_number": 4.01, "oxygen_bond_angstrom": 1.864, "share_of_its_oxygens_on_Si": 0.08, "share_of_its_oxygens_on_Hf": 0.62}, "Zr": {"effective_coordination_number": 4.4, "oxygen_bond_angstrom": 2.013, "share_of_its_oxygens_on_Si": 0.5, "share_of_its_oxygens_on_Hf": 0.19}}, "Si_O_Si_bridges": 42, "oxygens_on_one_Si": 12, "O_O_bonds": 0}, "structure_from_the_learned_potentials": {"cell_angstrom": [10.5, 10.5, 29.0], "elements": "Si Si Si O Si O Si O O O O Si Si Si Si O O Si O Si Si O O Si O Si O O Si O O Si O Si O Si Si O Si Si Si O O O O O O O O Si O O O O Si O O O O O O O O O O O O O O O O O O Hf Hf O O O O O O O O O Hf O O O O O O O O Hf O O O Hf O Hf O O Hf O Hf Hf Hf O O O Hf O O Hf Hf O O Hf O O Hf Hf O O O Hf Hf O O Hf Hf O Hf O O O O Hf Hf O O Hf O O Ga O O O Zr O Zr Ga O O O O Ga O O Zr O O Ga O O Zr", "tags": "1011110001110111010111011010011010000100011100000101010010010000010101112111121121112221222121112212112211222222221122221121211112112121121212211111111111111111111111", "positions_angstrom": [[3.112, 7.265, 11.166], [4.583, 10.281, 6.191], [5.516, 5.976, 10.904], [7.924, 7.363, 12.972], [8.267, 6.359, 11.783], [8.472, 3.918, 10.112], [7.96, 3.932, 8.577], [3.571, 0.845, 5.433], [2.392, 4.998, 7.695], [1.486, 1.986, 13.084], [5.878, 6.986, 9.704], [7.235, 1.032, 15.248], [2.43, 1.911, 5.95], [3.45, 10.156, 11.119], [4.569, 3.157, 10.475], [3.045, 0.71, 9.956], [4.439, 0.126, 7.794], [1.73, 3.189, 12.033], [9.932, 1.533, 7.449], [9.404, 3.765, 11.423], [9.485, 10.168, 10.884], [6.895, 5.474, 11.574], [4.771, 2.489, 8.972], [1.181, 0.406, 13.076], [4.868, 4.698, 10.23], [3.667, 1.329, 8.596], [3.0, 6.305, 9.878], [2.744, 3.464, 5.522], [8.448, 7.494, 6.748], [5.749, 8.8, 14.148], [5.005, 10.25, 11.532], [3.612, 7.319, 6.478], [4.506, 6.756, 11.908], [7.721, 10.218, 6.01], [0.664, 5.128, 5.829], [2.115, 6.365, 8.527], [6.062, 6.389, 8.217], [8.616, 2.821, 12.451], [2.249, 4.91, 6.07], [8.604, 1.15, 8.303], [9.87, 1.815, 5.846], [3.08, 3.056, 11.144], [10.339, 8.974, 10.164], [8.757, 6.934, 10.374], [9.361, 3.34, 5.508], [0.924, 1.578, 5.381], [7.606, 2.42, 8.118], [9.434, 7.773, 8.026], [8.337, 8.736, 5.708], [9.961, 7.552, 9.49], [4.711, 6.505, 7.356], [5.697, 2.634, 11.494], [7.852, 10.403, 7.622], [8.088, 9.7, 11.506], [9.651, 4.77, 6.252], [9.295, 4.494, 7.824], [0.667, 6.515, 9.265], [6.132, 10.405, 5.664], [3.072, 6.178, 5.422], [9.434, 5.261, 12.224], [4.128, 8.732, 5.892], [7.008, 7.414, 7.442], [8.808, 6.131, 5.918], [6.715, 4.896, 8.206], [2.352, 7.602, 7.488], [1.728, 4.506, 12.944], [8.712, 0.802, 5.266], [2.522, 10.253, 12.441], [2.51, 1.845, 7.577], [9.123, 0.835, 9.802], [6.877, 4.835, 14.06], [10.405, 0.165, 12.118], [8.721, 1.696, 23.66], [0.567, 8.438, 18.585], [9.834, 9.032, 15.492], [10.318, 3.094, 17.755], [3.881, 0.01, 17.818], [8.69, 3.446, 21.706], [0.974, 8.453, 16.506], [8.718, 4.968, 16.175], [1.036, 8.682, 23.734], [4.607, 8.73, 20.047], [5.049, 3.909, 16.802], [1.362, 10.377, 18.142], [4.845, 5.184, 22.19], [8.724, 8.688, 23.67], [8.688, 10.435, 21.714], [7.707, 1.487, 18.234], [5.965, 3.437, 21.894], [3.475, 1.688, 23.672], [8.694, 6.946, 21.705], [4.88, 1.217, 19.854], [0.72, 6.94, 21.905], [0.669, 3.177, 19.515], [9.874, 8.984, 20.112], [8.181, 7.911, 15.994], [3.476, 8.679, 23.66], [7.434, 6.937, 23.287], [2.943, 1.495, 15.732], [10.101, 5.192, 22.192], [4.843, 3.318, 14.258], [5.884, 1.086, 16.227], [7.429, 3.442, 23.286], [3.442, 6.918, 21.712], [3.432, 7.229, 19.666], [8.896, 0.167, 19.488], [10.101, 8.687, 22.203], [3.435, 10.441, 21.716], [3.436, 3.428, 21.707], [3.474, 5.175, 23.666], [10.101, 1.69, 22.199], [1.034, 1.69, 23.729], [1.031, 5.19, 23.724], [7.432, 10.439, 23.294], [7.682, 8.288, 17.916], [9.344, 9.588, 17.664], [0.713, 3.44, 21.908], [2.186, 10.435, 23.304], [6.285, 8.685, 23.718], [0.714, 10.437, 21.92], [8.475, 5.872, 19.693], [5.536, 5.3, 18.284], [6.28, 5.188, 23.716], [3.444, 8.576, 15.913], [8.721, 5.196, 23.657], [8.465, 3.281, 17.218], [5.859, 0.4, 18.33], [1.788, 6.777, 18.343], [6.046, 9.11, 17.152], [2.184, 6.931, 23.297], [2.384, 10.261, 16.417], [10.24, 4.997, 20.064], [4.844, 1.689, 22.196], [8.353, 10.401, 15.196], [6.282, 1.694, 23.719], [9.977, 1.742, 20.105], [2.207, 2.034, 19.584], [4.852, 8.683, 22.194], [2.986, 0.194, 19.638], [5.96, 10.438, 21.91], [9.347, 7.033, 18.442], [2.185, 3.436, 23.295], [5.966, 6.934, 21.896], [4.582, 5.344, 19.965], [5.246, 8.23, 15.765], [10.131, 7.196, 14.488], [5.96, 6.453, 15.818], [1.957, 7.284, 12.283], [1.284, 6.199, 13.753], [7.487, 4.384, 18.663], [6.751, 3.048, 13.085], [2.626, 7.036, 16.691], [6.783, 6.805, 18.931], [0.409, 3.31, 11.068], [2.068, 8.76, 19.92], [0.873, 10.261, 14.572], [5.303, 4.881, 15.129], [3.23, 8.704, 10.479], [2.566, 5.988, 15.225], [6.49, 9.717, 12.665], [7.85, 2.516, 15.403], [7.169, 9.688, 19.356], [4.491, 2.334, 15.788], [4.224, 6.722, 17.759], [6.604, 1.039, 13.707], [8.127, 6.274, 14.854]]}, "structure_after_r2SCAN": {"cell_angstrom": [10.5, 10.5, 29.0], "elements": "Si Si Si O Si O Si O O O O Si Si Si Si O O Si O Si Si O O Si O Si O O Si O O Si O Si O Si Si O Si Si Si O O O O O O O O Si O O O O Si O O O O O O O O O O O O O O O O O O Hf Hf O O O O O O O O O Hf O O O O O O O O Hf O O O Hf O Hf O O Hf O Hf Hf Hf O O O Hf O O Hf Hf O O Hf O O Hf Hf O O O Hf Hf O O Hf Hf O Hf O O O O Hf Hf O O Hf O O Ga O O O Zr O Zr Ga O O O O Ga O O Zr O O Ga O O Zr", "tags": "1011110001110111010111011010011010000100011100000101010010010000010101112111121121112221222121112212112211222222221122221121211112112121121212211111111111111111111111", "positions_angstrom": [[3.121, 7.275, 11.172], [4.583, 10.281, 6.191], [5.518, 5.984, 10.902], [7.968, 7.378, 12.985], [8.279, 6.361, 11.792], [8.468, 3.922, 10.112], [7.96, 3.932, 8.577], [3.571, 0.845, 5.433], [2.392, 4.998, 7.695], [1.54, 2.018, 13.114], [5.873, 6.992, 9.698], [7.352, 0.998, 15.279], [2.43, 1.911, 5.95], [3.558, 10.148, 11.162], [4.561, 3.153, 10.48], [3.149, 0.712, 10.002], [4.439, 0.126, 7.794], [1.737, 3.217, 12.05], [9.932, 1.533, 7.449], [9.396, 3.759, 11.429], [9.561, 10.19, 10.887], [6.892, 5.514, 11.584], [4.771, 2.489, 8.972], [1.278, 0.429, 13.081], [4.883, 4.692, 10.244], [3.667, 1.329, 8.596], [3.004, 6.321, 9.877], [2.744, 3.464, 5.522], [8.448, 7.494, 6.748], [5.906, 8.737, 14.285], [5.114, 10.136, 11.598], [3.612, 7.319, 6.478], [4.516, 6.767, 11.905], [7.721, 10.218, 6.01], [0.664, 5.128, 5.829], [2.115, 6.365, 8.527], [6.062, 6.389, 8.217], [8.622, 2.775, 12.427], [2.249, 4.91, 6.07], [8.604, 1.15, 8.303], [9.87, 1.815, 5.846], [3.059, 3.092, 11.122], [10.363, 8.976, 10.144], [8.773, 6.938, 10.385], [9.361, 3.34, 5.508], [0.924, 1.578, 5.381], [7.606, 2.42, 8.118], [9.434, 7.773, 8.026], [8.337, 8.736, 5.708], [9.968, 7.554, 9.489], [4.711, 6.505, 7.356], [5.655, 2.614, 11.534], [7.852, 10.403, 7.622], [8.21, 9.726, 11.598], [9.651, 4.77, 6.252], [9.295, 4.494, 7.824], [0.667, 6.507, 9.263], [6.132, 10.405, 5.664], [3.072, 6.178, 5.422], [9.408, 5.24, 12.237], [4.128, 8.732, 5.892], [7.008, 7.414, 7.442], [8.808, 6.131, 5.918], [6.715, 4.896, 8.206], [2.352, 7.602, 7.488], [1.766, 4.531, 12.967], [8.712, 0.802, 5.266], [2.659, 10.305, 12.499], [2.51, 1.845, 7.577], [9.129, 0.831, 9.798], [7.022, 4.795, 14.062], [10.564, 0.205, 12.041], [8.978, 1.76, 23.694], [0.792, 8.454, 18.641], [9.992, 9.033, 15.55], [10.524, 3.112, 17.765], [4.074, 0.027, 17.868], [8.948, 3.511, 21.739], [1.163, 8.454, 16.536], [8.968, 4.918, 16.076], [1.294, 8.746, 23.767], [4.865, 8.794, 20.058], [5.246, 3.888, 16.874], [1.552, 10.4, 18.194], [5.102, 5.248, 22.223], [8.982, 8.752, 23.703], [8.945, 10.499, 21.747], [7.928, 1.495, 18.239], [6.222, 3.501, 21.927], [3.732, 1.752, 23.705], [8.951, 7.01, 21.738], [5.097, 1.253, 19.891], [0.978, 7.004, 21.938], [0.888, 3.225, 19.517], [10.129, 9.051, 20.149], [8.385, 7.856, 16.085], [3.734, 8.743, 23.694], [7.692, 7.001, 23.32], [3.071, 1.509, 15.787], [10.358, 5.256, 22.225], [4.966, 3.29, 14.341], [6.021, 1.06, 16.285], [7.687, 3.506, 23.32], [3.699, 6.982, 21.745], [3.692, 7.296, 19.704], [9.146, 0.22, 19.501], [10.358, 8.751, 22.236], [3.693, 10.505, 21.749], [3.694, 3.492, 21.74], [3.732, 5.239, 23.7], [10.359, 1.754, 22.232], [1.291, 1.754, 23.762], [1.289, 5.254, 23.757], [7.69, 10.503, 23.328], [7.908, 8.301, 18.002], [9.567, 9.595, 17.691], [0.97, 3.504, 21.941], [2.443, 10.499, 23.337], [6.543, 8.749, 23.751], [0.972, 10.501, 21.954], [8.704, 5.859, 19.738], [5.762, 5.338, 18.304], [6.537, 5.252, 23.749], [3.636, 8.58, 15.978], [8.979, 5.26, 23.69], [8.68, 3.274, 17.193], [6.071, 0.388, 18.402], [2.018, 6.796, 18.408], [6.262, 9.095, 17.236], [2.442, 6.996, 23.33], [2.587, 10.269, 16.49], [10.485, 5.032, 20.09], [5.102, 1.753, 22.229], [8.467, 10.36, 15.249], [6.54, 1.759, 23.752], [10.216, 1.794, 20.138], [2.427, 2.083, 19.616], [5.11, 8.747, 22.227], [3.19, 0.246, 19.69], [6.217, 10.502, 21.943], [9.576, 7.056, 18.535], [2.442, 3.5, 23.328], [6.224, 6.998, 21.929], [4.838, 5.399, 19.994], [5.43, 8.163, 15.912], [10.245, 7.212, 14.491], [6.192, 6.39, 15.927], [1.987, 7.29, 12.307], [1.412, 6.212, 13.832], [7.735, 4.418, 18.607], [6.775, 2.974, 13.101], [2.79, 7.053, 16.736], [7.016, 6.809, 19.001], [0.412, 3.327, 11.093], [2.311, 8.797, 19.961], [0.953, 10.265, 14.558], [5.537, 4.821, 15.201], [3.239, 8.722, 10.505], [2.719, 6.01, 15.27], [6.605, 9.588, 12.742], [7.964, 2.484, 15.419], [7.428, 9.723, 19.415], [4.631, 2.322, 15.885], [4.446, 6.764, 17.778], [6.695, 0.969, 13.747], [8.283, 6.269, 14.867]]}, "run_times": ["melt and quench of 2 cells with the learned potential PET-MAD, 64 runs (166 atoms): 2,154 to 4,766 s each on 4 vCPUs (AMD EPYC, Intel Xeon).", "r²SCAN relaxation, 128 runs (166 atoms): 99 to 749 s each on 16 vCPUs (AMD EPYC, Intel Xeon).", "HSE06 single point, 4 runs (166 atoms): 464 to 892 s each on 16 vCPUs (AMD EPYC, Intel Xeon)."]}